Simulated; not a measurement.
{"formula": "LaPtGa2Al4", "space_group": "P4/mmm", "property": "surface energy and work function", "of": {"face": "(1 0 0)", "terminations": ["LaPtAl2, with Ga2Al2 at 2.14 Å beneath it as cut", "Ga2Al2, with LaPtAl2 at 2.14 Å beneath it as cut"]}, "method": {"name": "r²SCAN on a slab", "program": "dft", "known_error": "In our r²SCAN tests, work functions were 0.2 eV too low on average and up to 0.7 (37 faces of 16 crystals), and five elements' mean surface energies within 21% of measurement; compounds' are untested."}, "notes": ["The surface stress is rough: in our test on one face of a metal, it went from 0.8 to 1.9 N/m with the mesh and the thickness.", "The slab's two sides differ, so its energy and stress are their means, and any pair of numbers is in the order of the terminations.", "The slab is bare and stoichiometric. A learned potential (PET-OMat) chose its cut and starting positions, from which r²SCAN relaxed it, with its middle held. A reconstruction may have been missed, and no other thickness was tried.", "The values leave out spin–orbit coupling."], "values": {"mean_surface_energy_J_per_m2": 1.34, "work_function_eV": [4.01, 4.74], "mean_tensile_surface_stress_averaged_over_directions_N_per_m": 1.8, "outer_atoms_move_out_from_slab_middle_A": [{"La": -0.07, "Pt": -0.08, "Al": 0.08}, {"Ga": 0.11, "Al": -0.01}]}, "structure": {"cell": {"a": 4.288, "c": 8.216}, "sites": [["La", "1a", 0, 0, 0], ["Pt", "1b", 0, 0, 0.5], ["Ga", "2h", 0.5, 0.5, 0.1482], ["Al", "4i", 0, 0.5, 0.3321]], "relaxed_in": "r²SCAN", "starting_structure": "a calculated one from the Open Quantum Materials Database", "slab": {"atoms": 24, "thickness_A": 12.9, "surface_cell": {"a": 4.29, "b": 8.22, "gamma": 90.0}}}, "ground_state": {"method": "r²SCAN", "program": "dft", "energy_above_hull_meV_per_atom": 0, "magnetic_order": "none"}, "notes_on_the_results": {"notes": ["The cut breaks 11.4 Al–Al (3.03 Å), 11.4 La–Ga (3.27 Å), 5.7 Ga–Al (2.62 Å), 5.7 La–Al (3.47 Å) and 5.7 Pt–Al (2.55 Å) bonds per nm², for the two new faces together."]}, "run_times": {"this_property": ["The learned potential PET-OMat, first guess at the structure, which DFT may not use (8 atoms): 8 s on 4 vCPUs (Intel Xeon).", "The learned potential PET-OMat, screening and relaxations of candidate slabs, 3 runs (at most 112 atoms): from 45 s (1 face) to 3.5 min (12 faces) on 16 vCPUs (AMD EPYC), summing to 5.1 min.", "r²SCAN relaxation in a fixed cell (32 atoms, 36 k-points, cell with vacuum, 5 steps): 44 s on 16 vCPUs (AMD EPYC).", "r²SCAN relaxation in a fixed cell, 2 runs (45 k-points, cell with vacuum, 5 steps): 92 s (32 atoms) and 93 s (24 atoms) on 4 vCPUs.", "r²SCAN single point (32 atoms, 65 k-points, cell with vacuum): 3 s on one H100 GPU.", "r²SCAN single point, 4 runs: from 23 s (8 atoms, 1,456 k-points) to 94 s (32 atoms, 91 k-points, cell with vacuum) on 4 vCPUs, summing to 3.4 min.", "r²SCAN single point (24 atoms, 91 k-points, cell with vacuum): 14 s on 16 vCPUs (AMD EPYC 9R45).", "Together these used 2.1 vCPU-hours and 3 s of an H100.", "These runs were for 3 cuts of its faces together."]}}